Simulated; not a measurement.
{"series": "Permittivity and gap: perovskite BaTiO₃ with 2 M for Ba and 2 Ta for Ti in 8 formula units, with its cations in a quasi-random order, stress-free", "what_changes": "M", "about": "These values are gathered from the members' own records, and the series may have further members that aren't given here. A pair of members is compared in the methods that have both. The methods disagree on it if two put it in opposite orders, each by more than any stated margin, and it's otherwise too close to tell if one is within that margin. Signs are counted likewise. A percentage is null where the mean size is within the margin. Agreement between methods doesn't show that they're right.", "quantities": [{"quantity": "1000 over the mean static permittivity", "methods_and_checks": ["DFT in VASP at 0 K, in small ordered cells, from structures that the learned potential PET-MAD proposed. Each functional has its own relaxations. A ferroelectric cell's permittivity is that of one frozen domain. So a dopant or strain that makes it more polar can lower it here, and yet raise it at room temperature, by bringing the Curie point nearer. No such permittivity has a check against measurements. Of the checks against measurements that bear on such cells, r²SCAN+rVV10 passed 2 and missed 3, as the members' records say. It missed the check of changes with doping and alloying. A doped cell is one arrangement in one shape of cell, either of which can decide the sign of a change."], "members": [{"member": "K", "note": "As the cell repeats, its added K and Ta atoms form endless rows of sites under 4 Å apart. By formal charges, its ions' shifts give a polarisation in µC/cm² of 18.5 in r²SCAN+rVV10, 18.6 in PBEsol and 15.8 in the LDA. Its own record lists a doubt.", "r²SCAN+rVV10": 16.7, "PBEsol": 15.9, "LDA": 15.5}, {"member": "Na", "note": "As the cell repeats, its added Na and Ta atoms form endless rows of sites under 4 Å apart. By formal charges, its ions' shifts give a polarisation in µC/cm² of 19.7 in r²SCAN+rVV10, 19.4 in PBEsol and 17.4 in the LDA. Its own record lists a doubt.", "r²SCAN+rVV10": 15.0, "PBEsol": 14.1, "LDA": 11.7}], "agreement": {"margin": 0.4, "all methods": {"on_each_member's_sign": {"agree": 2, "disagree": 0}, "on_each_pair's_order": {"agree": 1, "disagree": 0}}, "PBEsol against r²SCAN+rVV10": {"on_each_member's_sign": {"agree": 2, "disagree": 0}, "on_each_pair's_order": {"agree": 1, "disagree": 0}, "mean_difference": -0.85, "mean_absolute_difference_as_percent_of_the_mean_size": 5.4, "mean_absolute_difference_in_changes_between_members_as_percent_of_their_mean_size": 5.9}, "LDA against r²SCAN+rVV10": {"on_each_member's_sign": {"agree": 2, "disagree": 0}, "on_each_pair's_order": {"agree": 1, "disagree": 0}, "mean_difference": -2.25, "mean_absolute_difference_as_percent_of_the_mean_size": 14.2, "mean_absolute_difference_in_changes_between_members_as_percent_of_their_mean_size": 123.5}}}, {"quantity": "the permittivity between fields of ±1 MV/cm along the most polarisable axis", "methods_and_checks": ["DFT in VASP at 0 K, in small ordered cells, from structures that the learned potential PET-MAD proposed. Each functional has its own relaxations. Of the checks against measurements that bear on such cells, r²SCAN+rVV10 passed none and missed 1, as the members' records say. A doped cell is one arrangement in one shape of cell, either of which can decide the sign of a change."], "members": [{"member": "K", "note": "As the cell repeats, its added K and Ta atoms form endless rows of sites under 4 Å apart. The field switches it in the LDA. Its own record lists a doubt.", "r²SCAN+rVV10": 70.4, "PBEsol": 74.4, "LDA": 179.0}, {"member": "Na", "note": "As the cell repeats, its added Na and Ta atoms form endless rows of sites under 4 Å apart. The field switches it in every functional. Its own record lists a doubt.", "r²SCAN+rVV10": 203.0, "PBEsol": 204.0, "LDA": 185.0}], "agreement": {"margin": 5.5, "all methods": {"on_each_member's_sign": {"agree": 2, "disagree": 0}, "on_each_pair's_order": {"agree": 1, "disagree": 0}}, "PBEsol against r²SCAN+rVV10": {"on_each_member's_sign": {"agree": 2, "disagree": 0}, "on_each_pair's_order": {"agree": 1, "disagree": 0}, "mean_difference": 2.5, "mean_absolute_difference_as_percent_of_the_mean_size": 1.8, "mean_absolute_difference_in_changes_between_members_as_percent_of_their_mean_size": 2.3}, "LDA against r²SCAN+rVV10": {"on_each_member's_sign": {"agree": 2, "disagree": 0}, "on_each_pair's_order": {"agree": 1, "disagree": 0}, "mean_difference": 45.3, "mean_absolute_difference_as_percent_of_the_mean_size": 46.3, "mean_absolute_difference_in_changes_between_members_as_percent_of_their_mean_size": 95.5}}}, {"quantity": "the gap, in eV", "methods_and_checks": ["DFT in VASP at 0 K, in small ordered cells, from structures that the learned potential PET-MAD proposed. Each functional has its own relaxations, but for the hybrids and any G₀W₀, which are on the r²SCAN+rVV10 structures. Of the checks against measurements that bear on such cells, HSE06 passed 1 and missed none, as the members' records say. A doped cell is one arrangement in one shape of cell, either of which can decide the sign of a change."], "members": [{"member": "K", "note": "As the cell repeats, its added K and Ta atoms form endless rows of sites under 4 Å apart. Its own record lists a doubt.", "r²SCAN+rVV10": 2.6, "PBEsol": 2.2, "LDA": 2.07, "HSE06": 3.66, "dielectric-dependent hybrid": 3.76}, {"member": "Na", "note": "As the cell repeats, its added Na and Ta atoms form endless rows of sites under 4 Å apart. Its own record lists a doubt.", "r²SCAN+rVV10": 2.6, "PBEsol": 2.19, "LDA": 2.05, "HSE06": 3.69, "dielectric-dependent hybrid": 3.78}], "agreement": {"margin": 0.02, "all methods": {"on_each_member's_sign": {"agree": 2, "disagree": 0}, "on_each_pair's_order": {"agree": 0, "disagree": 0, "too_close_to_tell": 1}}, "PBEsol against r²SCAN+rVV10": {"on_each_member's_sign": {"agree": 2, "disagree": 0}, "on_each_pair's_order": {"agree": 0, "disagree": 0, "too_close_to_tell": 1}, "mean_difference": -0.405, "mean_absolute_difference_as_percent_of_the_mean_size": 15.6, "mean_absolute_difference_in_changes_between_members_as_percent_of_their_mean_size": null}, "LDA against r²SCAN+rVV10": {"on_each_member's_sign": {"agree": 2, "disagree": 0}, "on_each_pair's_order": {"agree": 0, "disagree": 0, "too_close_to_tell": 1}, "mean_difference": -0.54, "mean_absolute_difference_as_percent_of_the_mean_size": 20.8, "mean_absolute_difference_in_changes_between_members_as_percent_of_their_mean_size": null}, "HSE06 against r²SCAN+rVV10": {"on_each_member's_sign": {"agree": 2, "disagree": 0}, "on_each_pair's_order": {"agree": 0, "disagree": 0, "too_close_to_tell": 1}, "mean_difference": 1.07, "mean_absolute_difference_as_percent_of_the_mean_size": 41.3, "mean_absolute_difference_in_changes_between_members_as_percent_of_their_mean_size": null}, "dielectric-dependent hybrid against r²SCAN+rVV10": {"on_each_member's_sign": {"agree": 2, "disagree": 0}, "on_each_pair's_order": {"agree": 0, "disagree": 0, "too_close_to_tell": 1}, "mean_difference": 1.17, "mean_absolute_difference_as_percent_of_the_mean_size": 45.0, "mean_absolute_difference_in_changes_between_members_as_percent_of_their_mean_size": null}}}]}